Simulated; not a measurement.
{"formula": "YTa(PO4)2(SO4)", "space_group": "Cc", "property": "refractive index and optical absorption", "method": {"name": "r²SCAN by independent particles, moved to HSE06's gap, without excitons, local fields, phonons or spin–orbit coupling", "program": "dft", "known_error": "In our tests on 54 crystals with direct gaps over 1.2 eV, it missed the refractive index measured below the gap by 3% on average, while Abbe numbers were about a quarter too high, and absorption near the edge was often only half the measured."}, "notes": ["The onsets share the error of HSE06's gap. In our tests on 35 oxides of early transition metals to which it gave over 4 eV, HSE06's gap was always wider than the measured one, mostly an edge of absorption, by 1.0 eV on average.", "Coordinates of k are in the reciprocal axes of the conventional cell.", "The remaining notes are on the crystal's structure and ground state.", "In a wide-gap oxide of Ti, V, Nb, Ta, Mo or W, the gap in r²SCAN is typically 0 to 15% below the measured edge of absorption, by our tests."], "values": {"refractive_index_at_long_wavelengths": 1.65, "electronic_permittivity": 2.71, "refractive_index_at_589_nm": 1.67, "refractive_index_at_589_nm_by_polarisation": {"along b": 1.66, "at 4° from c": 1.66, "nearly perpendicular to the bc plane": 1.68}, "birefringence_at_long_wavelengths": 0.02, "birefringence_at_589_nm": 0.024, "abbe_number": 38, "onset_of_direct_absorption_at_1_per_μm_eV": 5.12, "onset_above_band_gap_eV": 0.32, "onset_of_direct_absorption_at_10_per_μm_eV": 5.35, "direct_absorption_at_589_nm_per_μm": 0, "efficiency_of_an_ideal_solar_cell_0.5_μm_thick_by_direct_absorption_percent": 0.0}, "structure": {"cell": {"a": 15.49, "b": 8.919, "c": 9.241, "beta": 124.73}, "sites": [["Y", "4a", -0.0028, 0.2492, -0.008], ["Ta", "4a", 0.2169, 0.2606, 0.6487], ["P", "4a", 0.127, 0.4715, 0.8352], ["P", "4a", 0.4659, 0.3663, 0.8308], ["S", "4a", 0.2442, 0.0811, 0.3408], ["O", "4a", 0.0519, 0.4377, 0.1772], ["O", "4a", 0.0778, 0.3578, 0.8857], ["O", "4a", 0.0671, 0.2121, 0.491], ["O", "4a", 0.1606, 0.1615, 0.1894], ["O", "4a", 0.2019, 0.4212, 0.4962], ["O", "4a", 0.2028, 0.3874, 0.7992], ["O", "4a", 0.2306, 0.084, 0.8046], ["O", "4a", 0.2407, 0.105, 0.4973], ["O", "4a", 0.345, 0.1248, 0.377], ["O", "4a", 0.3688, 0.2773, 0.7996], ["O", "4a", 0.4601, 0.4744, 0.3763], ["O", "4a", 0.4646, 0.3523, 0.6689]], "relaxed_in": "r²SCAN", "starting_structure": "a calculated one from the Materials Project"}, "ground_state": {"method": "r²SCAN", "program": "dft", "energy_above_hull_meV_per_atom": 36, "magnetic_order": "none"}, "notes_on_the_results": {"notes": ["Every transition is moved up by 1.15 eV, which makes the least direct gap 4.80 eV, as in HSE06. That is also its band gap.", "The transition across r²SCAN's least direct gap, at the zone-boundary point k = (1, 0, 0), is weak: its Kane energy 2|p|²/m is 0.04 eV, as a mean over polarisations. The first transition at that point whose mean Kane energy is 1 eV or more lies 1.23 eV higher.", "Direct absorption that is under 1 per μm, but can still matter in a thick piece, begins at the least direct gap of 4.80 eV.", "Some polarisation reaches 1 per μm at 4.83 eV, and at 5.15 eV all of them do, a spread of 0.32 eV. The first polarisation lies at 9° from c and the last at 22° from c, 31° apart. In between, the strongest absorption falls back to 0.66 per μm, at 5.08 eV.", "Up to 12 eV, the mean ε₂, smoothed by 0.1 eV, has peaks of 1.9 at 6.1 eV, 1.3 at 7.6 eV and 1.5 at 8.9 eV."]}, "run_times": {"this_property": ["HSE06 single point with band energies (34 atoms, 16 k-points, bands at 3 k-points): 67 s on 16 vCPUs (AMD EPYC).", "r²SCAN single point with independent-particle optics (34 atoms, 36 k-points, 241 bands, k·p interpolation between the k-points): 36 s on 16 vCPUs (AMD EPYC).", "r²SCAN single point with independent-particle optics (34 atoms, 36 k-points, 1 k-point for the optics, 81 empty bands): 29 s on 16 vCPUs (AMD EPYC).", "Together these used 35 vCPU-minutes."]}}